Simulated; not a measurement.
{"material": "amorphous Si₇₉B₁₁Al₁₀ oxynitride with 17% N", "family": "silicate glasses and oxynitrides", "design": {"base": "Si", "second": "B", "second_percent": 11, "third": "Al", "third_percent": 10, "fourth": null, "fourth_percent": 0, "nitrogen": 17}, "nominal_atomic_percent": {"Al": 3.64, "B": 4.01, "N": 10.81, "O": 52.78, "Si": 28.76}, "method": "The learned potential PET-MAD-S 1.6 cooled 6 melts of about 99 atoms (starting temperature 4200 to 4400 K) at 120 K/ps, with its pressure corrected to DFT's, to 45% of their starting temperature, and then to 300 K in a few ps. r²SCAN+rVV10 then relaxed each glass's atoms and volume at 0 K. Springs kept the hot anions from pairing. So fast a quench leaves more disorder than a real glass has, and the composition may really crystallise or unmix. VASP then calculated the cells in r²SCAN+rVV10 at one k-point, without spin. A cell counts as relaxed if no force is over 0.15 eV/Å. A learned potential proposes how the ions follow a strain or a field, and directions in which it slides are pinned. That can leave one cell's modulus a fifth too high. The moduli are Voigt's averages, an upper bound. Neighbours are counted within 1.32 times the cation's usual distance to its three nearest anions, and their means are over the cations. The mean bond length averages each kind of bond's median. The formation energy is from the elements' crystals and molecules, whose runs had their own cutoff and k-meshes, with no correction. The electrons' responses are plain r²SCAN's. The spectrum is of independent electrons on a finer mesh, with the empty bands raised by HSE06's shift. Tauc's line is fitted where α is 30,000 to 200,000 per cm, and no gap is given where it ends well below the cells' lowest transitions. The index is at 633 nm, from ε∞ in a finite field, with that spectrum's dispersion.", "check_against_measurements": {"summary": "Against measurements on dense films and bulk glasses of oxides and oxynitrides, this method's mean error, and its root-mean-square error in a change, were: density 1% low and 5% (45 cases); Young's modulus 18% low and 21% (29 cases); index 1% high and 3% (34 cases); dielectric constant κ 3% low and 37% (76 cases); Tauc gap 13% low and 23% (31 cases, and 1 with no value). Over amorphous materials of all sorts, they were 1% high and 2% for 50 bond lengths, and 1% high and 13% for 53 coordination numbers. No formation energy or thermal conductivity was compared.", "properties": {"density": {"bar": "met", "least_change_taken_as_resolved": "12%"}, "Young's modulus": {"bar": "missed, with an error in a change of 21% (23% among films), against a bar of 11% and 64% for predicting no change", "least_change_taken_as_resolved": "26%"}, "refractive index": {"bar": "missed, with an error in a change of 4.1% among films, against a bar of 3.5% and 19% for predicting no change", "least_change_taken_as_resolved": "7%"}, "dielectric constant κ": {"bar": "missed, with an error in a change of 37% (45% among films), against a bar of 15% and 90% for predicting no change", "least_change_taken_as_resolved": "57%"}, "Tauc gap": {"bar": "missed, with an error in a change of 23%, against a bar of 9% and 39% for predicting no change", "least_change_taken_as_resolved": "26%"}, "mean bond length": {"bar": "missed, with an error in a change of 2.7% among films, against a bar of 2% and 22% for predicting no change", "least_change_taken_as_resolved": "4%"}, "mean coordination number": {"bar": "missed, with an error in a change of 13% (15% among films), against a bar of 10% and 69% for predicting no change", "least_change_taken_as_resolved": "17%"}}}, "caution": "Some of these results are doubtful; see the notes after them.", "density_g_per_cm3": {"mean": 2.369, "standard_error": 0.048, "cells": 6}, "youngs_modulus_gpa": {"mean": 88.378, "standard_error": 8.101, "cells": 6}, "refractive_index": {"mean": 1.554, "standard_error": 0.005, "cells": 4}, "static_dielectric_constant": {"mean": 4.642, "standard_error": 0.173, "cells": 4}, "tauc_gap_ev": {"mean": 5.623, "standard_error": 0.338, "cells": 4}, "mean_coordination": {"mean": 3.866, "standard_error": 0.02, "cells": 6}, "mean_bond_length_angstrom": {"mean": 1.635, "standard_error": 0.002, "cells": 6}, "formation_energy_ev_per_atom": {"mean": -2.547, "standard_error": 0.014, "cells": 6}, "reuss_lower_bound_on_youngs_modulus_gpa": 79.545, "neighbours": {"Al": {"N": {"number": 0.773, "median_distance_angstrom": 1.863}, "O": {"number": 3.182, "median_distance_angstrom": 1.742}}, "B": {"N": {"number": 0.958, "median_distance_angstrom": 1.449}, "O": {"number": 1.958, "median_distance_angstrom": 1.369}}, "N": {"Al": {"number": 0.266, "median_distance_angstrom": 1.863}, "B": {"number": 0.359, "median_distance_angstrom": 1.449}, "Si": {"number": 2.219, "median_distance_angstrom": 1.718}}, "O": {"Al": {"number": 0.222, "median_distance_angstrom": 1.742}, "B": {"number": 0.149, "median_distance_angstrom": 1.369}, "Si": {"number": 1.714, "median_distance_angstrom": 1.623}}, "Si": {"N": {"number": 0.83, "median_distance_angstrom": 1.718}, "O": {"number": 3.158, "median_distance_angstrom": 1.623}}}, "spectrum": {"note": "Near and below the gap it includes the defect states that so fast a quench leaves.", "photon_energy_ev": [4.6, 5.1, 5.6, 6.1, 6.6, 7.1, 7.6, 8.1, 8.6], "epsilon_2": [0.003, 0.024, 0.018, 0.085, 0.151, 0.26, 0.43, 0.583, 0.782]}, "notes_on_the_results": {"known_limit": "Over the 6 cells of amorphous Si₇₉B₁₁Al₁₀ oxynitride with 17% N, 2 of the 24 B atoms have only two neighbours. The learned potential's fast quench often leaves such atoms, so boron's coordination here, and the properties that depend on it, needn't be a real glass's.", "remarks": ["HSE06's highest filled and lowest empty levels at Γ, which may be a defect's, lie 3.94, 4.93, 4.17, 4.82 eV apart in the cells. It puts the six levels on each side of the gap 0.99 eV further apart, on average, than r²SCAN does.", "Tauc's line is fitted to the cells' mean r²SCAN spectrum of independent electrons, raised by that much, where α is 30,000 to 200,000 cm⁻¹. α first reaches 10,000 cm⁻¹ at 5.90 eV and 100,000 cm⁻¹ at 7.90 eV.", "The cells' own indices are 1.568, 1.550, 1.543, 1.554, and those cells' mean density is 2.322 g/cm³."]}, "run_times": ["melt and quench on the learned potential PET-MAD-S 1.6 (with VASP's single points, to correct its pressure), 6 runs (96 to 104 atoms): 3,167 to 3,645 s each on 4 vCPUs (Intel Xeon).", "r²SCAN+rVV10 relaxation in VASP, 6 runs (96 to 104 atoms): 293 to 505 s each on 16 vCPUs (AMD EPYC).", "r²SCAN response to a field in VASP, 4 runs (96 to 99 atoms): 1,076 to 1,813 s each on 16 vCPUs (AMD EPYC).", "r²SCAN response to a field in VASP (again, by damped steps, as the Born charges had missed their sum rule), 4 runs (96 to 99 atoms): 1,538 to 3,022 s each on 16 vCPUs (AMD EPYC).", "r²SCAN+rVV10 force constants in VASP, 4 runs (96 to 99 atoms): 400 to 775 s each on 16 vCPUs (AMD EPYC).", "r²SCAN+rVV10 elastic constants in VASP, 6 runs (96 to 104 atoms): 730 to 1,200 s each on 16 vCPUs (AMD EPYC, Intel Xeon).", "HSE06 levels in VASP, 4 runs (96 to 99 atoms): 84 to 132 s each on 16 vCPUs (AMD EPYC, Intel Xeon).", "r²SCAN optical spectrum in VASP, 4 runs (96 to 99 atoms): 399 to 890 s each on 16 vCPUs (AMD EPYC)."]}